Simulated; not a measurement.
{"formula": "ScV6Sn4", "space_group": "R-3m", "property": "phonon-limited electrical resistivity", "method": {"name": "An attempt at harmonic phonons and their coupling to each spin's electrons by linear response in PBEsol, without spin–orbit coupling", "program": "dft", "known_error": "It leaves out magnons and disorder of the spins, and in our tests it gave 0.24 to 0.79 times the measured resistivities of seven magnets that are ordered at 300 K, and Fe's current a polarisation of 21%, against 77% measured in a film (arXiv:2412.20531)."}, "notes": ["It's in PBEsol since we don't run r²SCAN's linear response on magnets.", "The remaining notes are on the crystal's structure and ground state.", "r²SCAN can give a metal moments that are too large, or that the real one lacks, and can choose the wrong order."], "caution": "The crystal's structure or ground state is in some doubt; see the notes after the results.", "values": {"resistivity_300K_microohm_cm": null}, "structure": {"cell": {"a": 5.529, "c": 21.794}, "sites": [["Sc", "3a", 0, 0, 0], ["V", "18h", 0.1524, 0.8476, 0.4399], ["Sn", "6c", 0, 0, 0.1284], ["Sn", "6c", 0, 0, 0.3295]], "relaxed_in": "r²SCAN", "starting_structure": "a calculated one from the Open Quantum Materials Database"}, "ground_state": {"method": "r²SCAN", "program": "dft", "energy_above_hull_meV_per_atom": 31, "magnetic_order": "antiferromagnetic"}, "notes_on_the_results": {"notes": ["No value is given. PBEsol loses its moments, so the response would be of another state than the ground state's. Either state may be the real one.", "The remaining notes are on the crystal's structure and ground state.", "In its magnetic order, a distortion strains the crystal by up to 1.1% and shifts atoms by up to 0.08 Å, which is averaged out in the structure that is given."]}, "run_times": {"this_property": ["PBEsol single point (11 atoms, 48 k-points, spin-polarised): 21 s on 4 vCPUs (Intel Xeon).", "PBEsol single point (11 atoms, 486 k-points, spin-polarised): 39 s on 16 vCPUs (Intel Xeon).", "PBEsol relaxation, 2 runs (11 atoms): 10 s (192 k-points, 7 steps) and 18 s (486 k-points, 3 steps) on 16 vCPUs.", "Together these used 19 vCPU-minutes."]}}